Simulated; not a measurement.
{"formula": "CaGeO3", "space_group": "Pnma", "property": "relaxed structure and ground state", "method": {"name": "rVV10", "program": "VASP 6.6.1", "in_general": "The crystal is relaxed with density functional theory in VASP, a plane-wave PAW code, using rVV10, a nonlocal van der Waals functional, with spin. DFT starts from a learned potential's guess (PET-MAD or PET-OMat) where that lies near the starting structure, and from the starting structure too where the guess goes far. A few collinear magnetic orders are tried wherever a moment survives, and the relaxation keeps the starting symmetry unless such an order lowers it. All this is at 0 K, for perfectly ordered crystals, without zero-point energy, spin–orbit coupling or a Hubbard U. VASP gives the energies, forces and stresses, and our own optimiser moves the atoms and the cell, with the stress corrected for the finite cutoff."}, "values": {"volume_Å3_per_atom": 10.95, "density_g_per_cm3": 4.88, "formation_energy_eV_per_atom": -2.392, "band_gap_eV": 1.92, "least_direct_gap_eV": 2.03, "magnetic_order": "none"}, "structure": {"cell": {"a": 5.405, "b": 7.575, "c": 5.347}, "sites": [["Ca", "4c", 0.0434, 0.25, 0.4908], ["Ge", "4a", 0, 0, 0], ["O", "4c", 0.4815, 0.25, 0.5792], ["O", "8d", 0.2098, 0.5411, 0.7075]], "relaxed_in": "rVV10", "starting_structure": "a calculated one from the Materials Project", "before_relaxation": {"space_group": "Pnma", "cell": {"a": 5.374, "b": 7.553, "c": 5.332}, "sites": [["Ca", "4c", 0.0399, 0.25, 0.4917], ["Ge", "4a", 0, 0, 0], ["O", "4c", 0.484, 0.25, 0.5737], ["O", "8d", 0.2121, 0.5384, 0.7104]]}}, "notes_on_the_results": {"notes": ["Relaxed CaGeO₃: space group Pnma, 20 atoms in the primitive cell, 10.95 Å³ per atom, 4.88 g/cm³", "Neighbours: Ca has 8 O at 2.32 to 2.65 Å [2 more O at 3.07 Å]. Ge has 6 O (2 at 1.94, 2 at 1.95 and 2 at 1.96 Å) [GeO₆ octahedron]. O1 has 2 Ge at 1.94 Å (154° apart) and 2 Ca at 2.32 and 2.41 Å. O2 has 2 Ge at 1.95 and 1.96 Å (154° apart) and 3 Ca (1 at 2.35, 1 at 2.56 and 1 at 2.65 Å). The shortest Ca–Ge distance is 3.11 Å, Ca–Ca 3.73 Å and Ge–Ge 3.79 Å.", "Formation energy: −2.392 eV per atom, from fcc Ca (space group Fm-3m), Ge (space group Fd-3m) and O₂ molecules.", "Magnetism: no moments survive from a start with parallel spins.", "Band gap (rVV10): 1.92 eV, indirect, from the zone-boundary point k = (0.5, 0, 0.5) to Γ. The least direct gap is 2.03 eV, at Γ. Here k is in the reciprocal axes of the conventional cell."]}, "run_times": {"this_calculation": ["VASP, rVV10 single point, 2 runs (20 atoms): 78 s (24 k-points, spin-polarised, light settings) and 1.9 min (96 k-points) on 32 vCPUs (AMD EPYC).", "The learned potential PET-OMat, finite-difference Hessian to precondition DFT's relaxation (20 atoms): 10 s on 4 vCPUs (AMD EPYC).", "VASP, rVV10 relaxation (20 atoms, 24 k-points, 4 steps): 2.5 min on 32 vCPUs (AMD EPYC).", "VASP, rVV10 single point with band energies (20 atoms, 36 k-points, bands at 87 k-points): 2.3 min on 32 vCPUs (Intel Xeon).", "Together these used 4.2 vCPU-hours."]}}